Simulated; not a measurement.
{"formula": "La5Si2As2", "space_group": "Cmce", "property": "relaxed structure and formation energy", "method": {"name": "r²SCAN+rVV10", "program": "dft", "known_error": "On compounds with a large volume per atom in our tests, it missed measured formation enthalpies by 0.06 eV per atom and volumes by 1.7% on average. Its competing phases and elements may have used any of our builds. Put on one zero, their energies agreed within 0.13 meV per atom in nine of ten, but about one magnetic run in fifty ended in another state."}, "notes": ["A learned potential took the relaxation's first steps, and DFT finished it. No distortion of lower symmetry was looked for, except any that an order of spins or orbitals brings, so the crystal may be unstable against one.", "The hull is built from a list of measured and predicted phases of these elements, in the same method. Most of those were relaxed by a learned potential and then loosely by DFT, which in a few left the potential's cell as it was.", "The states at the Fermi level are averaged over about 0.1 eV.", "A label such as La1 counts that element's sites, in the structure's order.", "Our list of phases has no other structure of this formula, so none was compared."], "caution": "Some of these results are doubtful; see the notes after them.", "values": {"formation_energy_eV_per_atom": -1.204, "energy_above_hull_meV_per_atom": 13, "cohesive_energy_eV_per_atom": 5.3, "band_gap_eV": 0.0, "states_at_fermi_level_per_eV_per_atom": 0.74, "unenhanced_sommerfeld_coefficient_mJ_per_K2_per_mol_of_atoms": 1.74, "density_g_per_cm3": 6.0, "volume_Å3_per_atom": 27.69, "magnetic_order": "ferromagnetic", "kind_of_order_is_decided_in_this_method": true, "net_moment_μB_per_formula_unit": 1.14, "dimensions_of_bonding": 3, "is_polar": false, "nearest_neighbours_Å": {"Si–Si": 2.53, "La–As": 3.1}, "neighbours": {"La1": "2 As at 3.11 Å, 4 Si (2 at 3.25 and 2 at 3.28 Å) and 8 La (4 at 3.63 and 4 at 3.69 Å)", "La2": "3 As (1 at 3.10, 1 at 3.13 and 1 at 3.17 Å), 3 Si (2 at 3.17 and 1 at 3.25 Å) and 4 La at 3.63 to 3.97 Å", "Si": "1 Si at 2.53 Å and 8 La (4 at 3.17, 3 at 3.25 and 1 at 3.28 Å)", "As": "7 La at 3.10 to 3.17 Å"}, "lowest_mixture_of_other_formulas": [{"formula": "LaAs", "space_group": "Fm-3m", "share_of_atoms": 0.444, "formation_energy_eV_per_atom": -1.834, "structure_is_from": "the Materials Project"}, {"formula": "La5Si3", "space_group": "I4/mcm", "share_of_atoms": 0.296, "formation_energy_eV_per_atom": -0.685, "structure_is_from": "the Materials Project"}, {"formula": "La4Si3", "space_group": "I-43d", "share_of_atoms": 0.259, "formation_energy_eV_per_atom": -0.764, "structure_is_by_analogy": true}], "energy_above_that_mixture_meV_per_atom": 13}, "structure": {"cell": {"a": 15.324, "b": 8.023, "c": 8.106}, "sites": [["La", "4a", 0, 0, 0], ["La", "16g", 0.1388, 0.1767, 0.3285], ["Si", "8f", 0, 0.1107, 0.611], ["As", "8d", 0.203, 0, 0]], "relaxed_in": "r²SCAN+rVV10", "before_relaxation": {"source": "a calculated one from the Alexandria database", "space_group": "Cmce", "cell": {"a": 15.358, "b": 8.034, "c": 8.129}, "sites": [["La", "4a", 0, 0, 0], ["La", "16g", 0.1387, 0.176, 0.3285], ["Si", "8f", 0, 0.1111, 0.6119], ["As", "8d", 0.2021, 0, 0]]}}, "notes_on_the_results": {"notes": ["Through its 2 As, La1 shares corners with 12 La (La–As–La 72 to 141°). Through its 3 As, La2 shares edges with 2 La, and corners with 14 La (La–As–La 72 to 145°). That count leaves out Si.", "The formation energy is relative to double hcp La, diamond Si and grey As.", "The relaxed crystal is itself among the listed phases, one from Alexandria.", "DFT often gives a metal weak moments that the real one lacks, so this one's may not be real."]}, "run_times": {"relaxation_and_ground_state": ["The learned potential PET-MAD, first guess at the structure, which DFT may not use (18 atoms): 14 s on 4 vCPUs (AMD EPYC).", "r²SCAN+rVV10 single point (18 atoms, 3×3×3 k-mesh, spin-polarised): 20 s on 4 vCPUs (AMD EPYC).", "r²SCAN+rVV10 single point, 12 runs: from 11 s (18 atoms, 90 k-points, light settings) to 1.9 min (36 atoms, 72 k-points, spin-polarised, light settings) on 16 vCPUs (AMD EPYC), summing to 9.3 min.", "r²SCAN+rVV10 relaxation (18 atoms, 90 k-points, spin-polarised, 5 steps): 57 s on 16 vCPUs (AMD EPYC).", "r²SCAN+rVV10 single point with band energies (18 atoms, 200 k-points, bands at 100 k-points, spin-polarised): 1.9 min on 16 vCPUs (AMD EPYC).", "Together these used 3.3 vCPU-hours."]}}